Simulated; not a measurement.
{"material": "amorphous SiO₂/largely crystalline HfO₂ with an oxide layer of 75% Nb and 25% Ba", "family": "dipole layers between amorphous silica and largely crystalline hafnia", "design": {"dopant": "Nb", "codopant": "Ba", "share": 25}, "added_cations_1e14_per_cm2": {"Ba": 1.81, "Nb": 5.44}, "method": "Learned potentials made this structure. NEP89 quenched the two films, and PET-MAD relaxed them, and then, with every mass set to 25 u, melted the middle of the stack at 5000 K, held it at 3200 K for 4.5 ps, cooled it to 1400 K in 9 ps and then to 100 K, and relaxed it. r²SCAN at 500 eV (PAW, Γ point, dipole correction) then relaxed it for up to 12 steps, towards 0.12 eV/Å. Atoms tagged 0 stayed where the potentials put them, and those tagged 2 moved as one body. The undoped stacks' and crystalline oxides' values were calculated beforehand in the DFT code, with the same PAW files. A threshold shift is the vacuum step of a blank, which is the same stack with a layer of HfO₂, less this stack's.", "check_against_measurements": "This method missed its check: for six elements, differences between mean shifts were 0.32 V off, where 0.25 was allowed and predicting no change gives 0.44. That supports a large change's direction, and not its size. The other quantities are unchecked. No measured shift was compared for Ba. No measured shift was compared for Nb.", "limits": "There is no silicon channel, gate metal or fixed charge, and the layer was put at the interface by hand. The potentials have no explicit long-range electrostatics. PET-MAD's energies favour large dipoles more than r²SCAN's do, so it probably exaggerates differences between layers. The slab's free faces can set its gap. The melt's height is fixed by an assumed volume for each oxide, which the added thickness mostly repeats.", "note": "This is one small glass. Its step scatters from glass to glass by 0.6 to 1.2 V, depending on the layer, so only the mean of many is a prediction. A state's shares are as the DFT code divides it among the atoms, and another division would give other shares.", "zero_of_the_shifts": "The blank only adds HfO₂ to HfO₂, which should shift nothing, yet its vacuum step lies 0.26 ± 0.05 V from that of the stack with no layer, for an unknown cause. So the zero of these shifts is unsure by about that much, and those from the blank were mostly more negative than the measured ones.", "threshold_shift_of_all_cells_V": {"mean": -0.672, "standard_error": 0.066, "cells": 127, "mean_from_the_stack_with_no_layer": -0.406}, "r2SCAN": {"vacuum_step_hafnia_less_silica_eV": -0.671, "slab_gap_eV": 2.933, "highest_filled_state_shares": {"Si": 0.0, "O": 0.95, "Hf": 0.04, "Nb": 0.0, "Ba": 0.0}, "lowest_empty_state_shares": {"Si": 0.0, "O": 0.33, "Hf": 0.06, "Nb": 0.61, "Ba": 0.0}, "threshold_shift_V": -0.93, "largest_force_left_eV_per_angstrom": 0.067, "dopants": {"Ba": {"effective_coordination_number": 6.39, "oxygen_bond_angstrom": 2.816, "share_of_its_oxygens_on_Si": 0.17, "share_of_its_oxygens_on_Hf": 0.5}, "Nb": {"effective_coordination_number": 4.74, "oxygen_bond_angstrom": 1.933, "share_of_its_oxygens_on_Si": 0.22, "share_of_its_oxygens_on_Hf": 0.63}}, "Si_O_Si_bridges": 44, "oxygens_on_one_Si": 8, "O_O_bonds": 0}, "structure_from_the_learned_potentials": {"cell_angstrom": [10.5, 10.5, 30.0], "elements": "Si Si Si Si O Si O O O O O O O O Si O Si O O O O Si Si O Si O Si Si O Si O Si O O Si O O Si Si O Si O O O Si O Si O O O O O O O O Si O O O Si O O O O O O Si O O O Si O O O O Hf Hf Hf O O Hf O Hf O Hf O O Hf O O Hf Hf O O Hf Hf O O Hf Hf O O O O Hf O O Hf O Hf O O Hf O O O O O O O Hf O O O O Hf Hf O O O O O Hf Hf O O O O O O O O Hf Hf O Nb O O Nb O O O O O Ba O O Nb Nb O Nb O O Nb O O O O Ba", "tags": "1011010101001010100110011001000000101001000111001101111100101101010111101222222221111221111221211111112211122121212122121112112122111222121222221111111111111111111111111", "positions_angstrom": [[6.001, 0.134, 13.345], [0.029, 0.477, 6.409], [4.181, 1.147, 11.214], [1.364, 1.161, 10.085], [0.359, 4.674, 5.77], [9.293, 2.513, 11.139], [9.82, 3.483, 7.792], [9.682, 5.758, 16.011], [0.684, 6.24, 7.98], [6.716, 9.926, 12.054], [0.181, 1.954, 5.758], [3.672, 9.9, 8.061], [9.111, 9.07, 12.175], [10.15, 7.222, 5.781], [4.392, 3.874, 9.733], [7.643, 7.976, 5.859], [10.355, 6.138, 9.364], [6.54, 6.491, 7.657], [8.519, 3.264, 5.489], [4.726, 10.428, 10.297], [1.123, 8.679, 12.5], [5.299, 6.483, 8.669], [2.772, 0.63, 7.46], [1.597, 4.612, 12.822], [8.179, 10.11, 11.411], [7.267, 3.893, 7.711], [9.726, 9.904, 8.93], [1.847, 5.055, 11.275], [4.418, 3.445, 8.16], [9.18, 8.419, 6.286], [9.658, 9.838, 5.61], [4.358, 3.107, 6.59], [4.987, 6.878, 5.578], [2.139, 1.494, 8.688], [9.166, 7.216, 15.518], [1.559, 10.446, 6.618], [5.718, 9.617, 14.571], [0.732, 6.16, 6.35], [6.57, 6.749, 6.069], [5.076, 7.952, 9.362], [3.713, 6.039, 6.241], [9.44, 8.628, 7.904], [3.912, 6.239, 7.845], [4.806, 2.558, 10.642], [4.047, 9.208, 9.486], [2.314, 6.601, 11.426], [8.556, 4.02, 8.666], [9.779, 0.637, 7.854], [1.805, 6.43, 15.526], [2.659, 0.238, 18.946], [2.232, 6.563, 5.848], [0.308, 2.271, 10.596], [5.337, 5.237, 9.756], [8.613, 1.949, 15.815], [8.368, 3.096, 9.954], [10.183, 8.844, 13.328], [7.074, 5.351, 5.418], [8.817, 5.601, 8.989], [0.473, 5.027, 10.39], [9.993, 3.36, 6.181], [0.186, 7.553, 10.174], [2.545, 1.114, 11.198], [3.708, 4.437, 5.893], [0.511, 10.248, 9.894], [3.584, 1.677, 6.501], [4.978, 7.24, 16.041], [7.146, 3.866, 6.087], [2.952, 4.251, 10.403], [2.668, 8.791, 10.246], [8.366, 9.866, 9.823], [1.533, 7.968, 11.054], [5.812, 2.971, 5.856], [7.849, 2.814, 20.703], [0.838, 6.643, 24.529], [7.841, 6.643, 24.522], [4.341, 0.024, 23.051], [6.09, 2.689, 24.152], [7.84, 0.026, 23.053], [6.09, 4.159, 22.759], [9.592, 6.688, 22.566], [9.589, 2.688, 24.158], [10.234, 10.01, 14.469], [4.548, 9.71, 19.001], [8.031, 0.25, 20.889], [7.85, 9.639, 19.14], [6.091, 6.687, 22.566], [9.591, 4.16, 22.768], [0.81, 6.601, 17.343], [1.011, 10.108, 17.217], [4.252, 8.077, 20.117], [9.655, 0.086, 16.376], [7.841, 5.274, 23.049], [7.836, 3.836, 24.579], [0.884, 5.496, 20.939], [0.841, 5.276, 23.054], [7.644, 4.256, 19.201], [4.298, 5.723, 20.955], [4.526, 9.677, 17.002], [0.918, 4.225, 19.289], [2.699, 1.714, 20.515], [6.119, 3.089, 18.853], [6.235, 8.419, 18.415], [2.587, 1.44, 22.569], [2.589, 9.412, 22.768], [9.541, 1.705, 20.457], [0.816, 0.204, 20.833], [0.282, 1.906, 16.73], [0.838, 0.026, 23.055], [6.092, 1.436, 22.569], [5.979, 6.876, 20.355], [2.586, 6.691, 22.571], [9.591, 3.24, 18.79], [4.34, 5.275, 23.05], [9.655, 0.429, 18.811], [4.342, 6.641, 24.524], [2.356, 2.758, 18.617], [9.589, 9.411, 22.763], [4.341, 3.834, 24.577], [4.314, 0.289, 20.885], [6.091, 9.409, 22.762], [5.959, 1.888, 20.472], [2.301, 5.654, 18.741], [7.127, 4.062, 14.522], [0.84, 1.394, 24.529], [0.896, 8.097, 20.737], [9.528, 6.979, 20.501], [2.59, 2.688, 24.155], [7.713, 8.057, 20.509], [7.839, 9.085, 24.579], [0.837, 9.086, 24.58], [1.89, 8.078, 18.472], [0.818, 4.434, 17.102], [2.612, 6.801, 20.388], [2.589, 7.939, 24.156], [4.341, 9.083, 24.578], [0.84, 3.836, 24.582], [7.943, 5.545, 20.868], [7.84, 1.394, 24.528], [7.908, 9.884, 17.01], [4.339, 1.392, 24.524], [2.59, 4.161, 22.766], [9.59, 1.44, 22.572], [6.09, 7.937, 24.152], [9.589, 7.938, 24.152], [4.233, 2.846, 20.724], [1.37, 4.717, 14.744], [9.054, 3.43, 12.432], [8.731, 1.098, 11.675], [9.548, 3.643, 16.659], [6.282, 5.736, 18.835], [4.614, 0.788, 12.746], [9.646, 8.497, 19.045], [9.99, 5.883, 18.839], [7.894, 4.254, 17.151], [2.877, 9.091, 15.105], [7.61, 7.537, 15.657], [9.773, 7.427, 14.008], [8.191, 2.784, 14.06], [6.076, 8.605, 16.351], [10.115, 8.14, 16.49], [0.768, 9.47, 19.302], [2.779, 3.841, 15.241], [3.04, 1.181, 15.917], [1.994, 1.348, 17.307], [10.177, 3.618, 14.766], [6.156, 0.386, 19.103], [0.849, 2.754, 20.704], [6.964, 1.369, 13.758], [5.098, 4.614, 16.75]]}, "structure_after_r2SCAN": {"cell_angstrom": [10.5, 10.5, 30.0], "elements": "Si Si Si Si O Si O O O O O O O O Si O Si O O O O Si Si O Si O Si Si O Si O Si O O Si O O Si Si O Si O O O Si O Si O O O O O O O O Si O O O Si O O O O O O Si O O O Si O O O O Hf Hf Hf O O Hf O Hf O Hf O O Hf O O Hf Hf O O Hf Hf O O Hf Hf O O O O Hf O O Hf O Hf O O Hf O O O O O O O Hf O O O O Hf Hf O O O O O Hf Hf O O O O O O O O Hf Hf O Nb O O Nb O O O O O Ba O O Nb Nb O Nb O O Nb O O O O Ba", "tags": "1011010101001010100110011001000000101001000111001101111100101101010111101222222221111221111221211111112211122121212122121112112122111222121222221111111111111111111111111", "positions_angstrom": [[6.102, 0.173, 13.32], [0.029, 0.477, 6.409], [4.22, 1.137, 11.222], [1.398, 1.141, 10.089], [0.359, 4.674, 5.77], [9.374, 2.546, 11.118], [9.82, 3.483, 7.792], [10.092, 5.682, 15.851], [0.684, 6.24, 7.98], [6.796, 10.014, 12.0], [0.181, 1.954, 5.758], [3.672, 9.9, 8.061], [9.188, 9.085, 12.167], [10.15, 7.222, 5.781], [4.418, 3.862, 9.724], [7.643, 7.976, 5.859], [10.354, 6.129, 9.36], [6.54, 6.491, 7.657], [8.519, 3.264, 5.489], [4.759, 10.423, 10.293], [1.25, 8.698, 12.377], [5.299, 6.483, 8.669], [2.772, 0.63, 7.46], [1.757, 4.569, 12.724], [8.276, 10.155, 11.423], [7.267, 3.893, 7.711], [9.726, 9.904, 8.93], [1.884, 5.028, 11.19], [4.418, 3.445, 8.16], [9.18, 8.419, 6.286], [9.658, 9.838, 5.61], [4.358, 3.107, 6.59], [4.987, 6.878, 5.578], [2.139, 1.494, 8.688], [9.518, 7.134, 15.406], [1.559, 10.446, 6.618], [5.953, 9.564, 14.479], [0.732, 6.16, 6.35], [6.57, 6.749, 6.069], [5.116, 7.96, 9.347], [3.713, 6.039, 6.241], [9.44, 8.628, 7.904], [3.912, 6.239, 7.845], [4.83, 2.557, 10.65], [4.09, 9.214, 9.466], [2.366, 6.572, 11.285], [8.556, 4.02, 8.666], [9.779, 0.637, 7.854], [2.192, 6.368, 15.362], [3.061, 0.153, 18.769], [2.232, 6.563, 5.848], [0.37, 2.286, 10.558], [5.352, 5.233, 9.752], [8.933, 1.883, 15.7], [8.395, 3.074, 9.946], [10.346, 8.834, 13.234], [7.074, 5.351, 5.418], [8.817, 5.601, 8.989], [0.473, 5.01, 10.366], [9.993, 3.36, 6.181], [0.196, 7.55, 10.145], [2.582, 1.081, 11.199], [3.708, 4.437, 5.893], [0.525, 10.242, 9.882], [3.584, 1.677, 6.501], [5.321, 7.155, 15.9], [7.146, 3.866, 6.087], [2.947, 4.214, 10.295], [2.699, 8.783, 10.162], [8.388, 9.922, 9.832], [1.586, 7.945, 10.962], [5.812, 2.971, 5.856], [8.288, 2.718, 20.539], [1.294, 6.54, 24.339], [8.297, 6.54, 24.332], [4.797, -0.079, 22.861], [6.546, 2.586, 23.962], [8.296, -0.077, 22.863], [6.546, 4.056, 22.569], [10.049, 6.585, 22.376], [10.046, 2.585, 23.968], [10.451, 9.994, 14.358], [4.949, 9.622, 18.867], [8.494, 0.149, 20.7], [8.255, 9.531, 18.978], [6.548, 6.584, 22.376], [10.047, 4.056, 22.578], [1.221, 6.544, 17.184], [1.426, 10.031, 17.018], [4.658, 7.977, 19.958], [10.009, 0.046, 16.279], [8.297, 5.171, 22.858], [8.292, 3.733, 24.389], [1.341, 5.388, 20.749], [1.297, 5.173, 22.864], [8.077, 4.166, 19.037], [4.743, 5.616, 20.757], [4.887, 9.589, 16.885], [1.354, 4.127, 19.1], [3.129, 1.629, 20.333], [6.564, 2.988, 18.675], [6.614, 8.316, 18.283], [3.043, 1.337, 22.379], [3.045, 9.309, 22.578], [9.975, 1.618, 20.275], [1.246, 0.103, 20.641], [0.688, 1.839, 16.53], [1.294, -0.077, 22.864], [6.548, 1.333, 22.378], [6.402, 6.786, 20.169], [3.043, 6.587, 22.38], [10.024, 3.145, 18.625], [4.796, 5.172, 22.86], [10.085, 0.335, 18.605], [4.798, 6.538, 24.334], [2.783, 2.674, 18.415], [10.045, 9.308, 22.572], [4.797, 3.731, 24.387], [4.735, 0.201, 20.705], [6.547, 9.305, 22.572], [6.396, 1.797, 20.293], [2.722, 5.566, 18.543], [7.405, 4.046, 14.505], [1.296, 1.291, 24.339], [1.348, 7.999, 20.53], [9.961, 6.889, 20.321], [3.046, 2.585, 23.964], [8.142, 7.955, 20.336], [8.295, 8.982, 24.389], [1.293, 8.983, 24.39], [2.321, 8.009, 18.253], [1.242, 4.354, 16.892], [3.054, 6.685, 20.21], [3.045, 7.836, 23.966], [4.797, 8.98, 24.388], [1.296, 3.733, 24.392], [8.405, 5.446, 20.684], [8.296, 1.29, 24.338], [8.268, 9.807, 16.873], [4.796, 1.289, 24.333], [3.046, 4.058, 22.575], [10.046, 1.336, 22.382], [6.547, 7.834, 23.962], [10.045, 7.834, 23.962], [4.668, 2.75, 20.533], [1.711, 4.639, 14.654], [9.188, 3.502, 12.381], [8.857, 1.133, 11.732], [9.954, 3.571, 16.492], [6.719, 5.643, 18.66], [4.673, 0.766, 12.748], [10.066, 8.403, 18.874], [10.426, 5.787, 18.664], [8.319, 4.205, 17.003], [3.209, 8.974, 14.983], [7.962, 7.433, 15.586], [10.023, 7.384, 13.871], [8.385, 2.731, 13.99], [6.414, 8.511, 16.229], [10.496, 8.063, 16.339], [1.192, 9.385, 19.11], [3.159, 3.761, 15.017], [3.463, 1.092, 15.74], [2.402, 1.263, 17.112], [10.485, 3.532, 14.62], [6.575, 0.284, 18.948], [1.286, 2.66, 20.522], [7.012, 1.432, 13.754], [5.493, 4.476, 16.609]]}, "run_times": ["melt and quench of 2 cells with the learned potential PET-MAD, 64 runs (169 atoms): 2,236 to 5,344 s each on 4 vCPUs (AMD EPYC, Intel Xeon).", "r²SCAN relaxation, 127 runs (169 atoms): 127 to 1,087 s each on 16 vCPUs (AMD EPYC, Intel Xeon).", "HSE06 single point, 4 runs (169 atoms): 777 to 958 s each on 16 vCPUs (Intel Xeon)."]}